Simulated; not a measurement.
{"formula": "Cs2HgCl4", "space_group": "Pnma", "property": "the elastic constants, and the bulk, shear and Young's moduli", "method": {"name": "small strains, starting from the crystal as relaxed in vdW-DF3-opt2", "program": "VASP 6.6.1", "run_in": "vdW-DF3-opt2", "as_run": ["VASP strained the relaxed crystal, in vdW-DF3-opt2."], "by_quantity": ["bulk modulus: vdW-DF3-opt2, Hill's mean"], "in_general": "The cell is strained slightly along each independent direction, its atoms are relaxed, and the elastic constants are read from the stresses, in the ground state's own method and magnetic order. The moduli are Hill's means for a dense polycrystal at 0 K. They say how a perfect crystal gives at first, and nothing of when it yields or breaks. Our DFT code, VASP or ABINIT gives the forces and stresses, and our own scripts fit the constants to them. Outside our DFT code they also relax the atoms, and they correct VASP's stress for its cutoff."}, "notes": ["VASP strained the relaxed crystal, in vdW-DF3-opt2."], "caution": "Some of these results are doubtful; see the notes after them.", "structure": {"cell": {"a": 9.862, "b": 7.435, "c": 13.115}, "sites": [["Cs", "4c", 0.0203, 0.25, 0.17], ["Cs", "4c", 0.3846, 0.25, 0.9152], ["Hg", "4c", 0.2869, 0.25, 0.579], ["Cl", "4c", 0.036, 0.25, 0.9008], ["Cl", "4c", 0.1792, 0.25, 0.4027], ["Cl", "8d", 0.1701, 0.5193, 0.6542]], "relaxed_in": "vdW-DF3-opt2", "starting_structure": "a calculated one from the Materials Project"}, "values": {"bulk_modulus_in_GPa": 13, "shear_modulus_in_GPa": 4, "Young's_modulus_in_GPa": 10}, "notes_on_the_results": {"notes": ["Elastic constants in GPa (atoms relaxed under strains of about 1%, x along a and y in the plane of a and b): C₁₁ = 36.0, C₁₂ = 9.1, C₁₃ = 7.7, C₂₂ = 21.9, C₂₃ = 8.9, C₃₃ = 15.1, C₄₄ = 1.4, C₅₅ = 4.8, C₆₆ = 2.1.", "A polycrystal, by Hill's mean: bulk modulus 13.1 GPa, shear modulus 3.8 GPa, Young's modulus 10.5 GPa, Poisson's ratio 0.37. The crystal is so anisotropic that the mean is only a rough guide, since Reuss's and Voigt's bounds put the shear modulus between 2.9 and 4.8 GPa."]}, "run_times": {"this_calculation": ["The learned potential PET-OMat, finite-difference Hessian to precondition DFT's relaxation, 7 runs (28 atoms): 12 to 17 s each on 4 vCPUs, summing to 98 s.", "VASP, vdW-DF3-opt2 relaxation in a fixed cell for the elastic constants, 7 runs (28 atoms, 24 k-points): from 8.4 min (2 steps) to 26 min (5 steps) on 32 vCPUs, summing to 2.2 h.", "Together these used 71 vCPU-hours."]}}